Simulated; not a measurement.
{"formula": "SrGa2Bi", "space_group": "P2_1/m", "property": "orbital make-up of the electronic states", "method": {"name": "r²SCAN+rVV10, with Löwdin's projections of the states", "program": "our DFT code", "known_error": "In our tests on 61 crystals, our DFT code and VASP agreed within 0.05 eV on a centre and 1 point on a share nine times in ten, but another choice of orbitals often changes a share by 10 to 60% of itself, and typically moves a centre by 0.1 eV, or by 0.3 for an early metal's d and 0.7 for a metal's p."}, "notes": ["Our DFT code projects the states on free atoms' orbitals, made orthogonal by Löwdin's method, and our own script averages over energy, so counts and shares are approximate.", "A shell's centre is the mean energy of the middle 80% of its filled states, over all its element's atoms, and its marks are the means around their 10% and 90% points. Its count includes its share of the bonds, so a formally empty shell has one too.", "Energies are from the Fermi level, and states are counted down to −17 eV. A shell may have gaps between its marks, so its centre is a mean and needn't be a level. Weight in a distant band can pull a mark far out, and the centre too.", "Densities of states are of both spins, and are converged to about 5%, except beside narrow peaks and in dips. Those at the Fermi level are averaged over about 0.1 eV, so beside a steep edge they take in its tail.", "The rest of the states lies in shells that aren't named, such as most elements' outer s, or in no orbital, as between the atoms. Most metals' empty p shells aren't projected on, so their neighbours' counts and shares take in part of that weight.", "The empty d shell of Sr is projected on for the shares, and not for the counts.", "The d shell of Sr is wide enough to take in part of the neighbours' states, so its weight at the Fermi level can be too high.", "These states are calculated without spin–orbit coupling, which would split Bi 6p."], "structure": {"cell": {"a": 4.65, "b": 4.314, "c": 10.627, "beta": 96.55}, "sites": [["Sr", "2e", 0.1922, 0.25, 0.2362], ["Ga", "2e", 0.2493, 0.25, 0.632], ["Ga", "2e", 0.7176, 0.25, 0.504], ["Bi", "2e", 0.3478, 0.25, 0.8971]], "relaxed_in": "r²SCAN+rVV10", "starting_structure": "a calculated one from the Alexandria database"}, "values": {"filled_shells": {"Ga 4s": {"electrons_per_atom": 1.2, "centre_eV": -6.23, "lower_mark_eV": -9.9, "upper_mark_eV": -1.8}, "Ga 4p": {"electrons_per_atom": 2.2, "centre_eV": null, "lower_mark_eV": null, "upper_mark_eV": -0.7}, "Bi 6s": {"electrons_per_atom": 1.8, "centre_eV": -10.53, "lower_mark_eV": -11.6, "upper_mark_eV": -6.0}, "Bi 6p": {"electrons_per_atom": 3.8, "centre_eV": -1.93, "lower_mark_eV": -4.5, "upper_mark_eV": -0.4}}, "states_at_the_fermi_level_per_eV_per_atom": 0.4, "mean_states_per_eV_per_atom_in_ranges_from_the_fermi_level": {"−1.5 to 0 eV": 0.53, "−0.3 to 0 eV": 0.46, "0 to 0.3 eV": 0.37, "0 to 1.5 eV": 0.3}, "shares_at_the_fermi_level_percent": {"Bi 6p": 39, "Ga 4p": 31, "Sr 4d": 17, "Ga 4s": 6, "Bi 6s": 3, "the rest": 4}, "states_at_the_fermi_level_per_eV_per_atom_of_its_element": {"Sr 4d": 0.27, "Ga 4s": 0.049, "Ga 4p": 0.25, "Bi 6s": 0.05, "Bi 6p": 0.63}}, "ground_state": {"method": "r²SCAN+rVV10", "program": "our DFT code", "energy_above_hull_meV_per_atom": 88, "magnetic_order": "none"}, "notes_on_the_results": {"notes": ["Part of Ga 4p lies far down, among the s bands, which pull its lower mark down to −8.5 eV, and can pull its centre too, which comes out at −3.35 eV, so neither is given as a value.", "Within 1.5 eV of the Fermi level the density of states, per eV and atom and averaged over about 0.1 eV, is highest (0.63) at −0.85 eV. Within 1.5 eV of the Fermi level it is lowest (0.24) at +0.95 eV."]}, "run_times": {"this_property": ["Our DFT code, r²SCAN+rVV10 single point with density of states, 2 runs (8 atoms, 256 k-points, 1,470-point k-mesh for the density of states): 32 to 39 s each on 16 vCPUs (AMD EPYC).", "Of these, the runs added for the analysis of the shells (methods run: r²SCAN+rVV10) used 8.5 vCPU-minutes.", "Of these, the runs added for the analysis of the Fermi level (methods run: r²SCAN+rVV10) used 10 vCPU-minutes.", "A calculation may also rest on runs that weren't added for it."]}}